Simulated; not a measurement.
{"formula": "Sc4NiGe3", "space_group": "Pmm2", "property": "optical response and colour of a metal", "method": {"name": "r²SCAN", "program": "dft", "known_error": "In our tests on 21 metals, its reflectance near 633 nm missed the measured one by 4 percentage points in the median, but by 19 to 28 in copper, TiN and AuAl₂, and in an earlier test by 38 in VN."}, "notes": ["The spectrum is that of independent particles, without local fields or spin–orbit coupling. The free electrons' damping isn't calculated, but taken as 0.1 eV. The transitions between bands are smeared by 0.1 eV, and their lifetimes, which would smooth peaks and dips, are left out.", "A reflectance is a flat surface's at normal incidence, and the colour is that of its mirror reflection in daylight. They and ε are means over polarisations. The film is free-standing and has that mean ε, and the sunlight is AM1.5G. The sphere is far smaller than the wavelength, and a value for a range is a mean over photon energy.", "The lowest plasmon is taken as the first energy at which ε₁ rises through zero with an ε₂ under 2, or under 5 if that zero is sharp. The strongest peak of energy loss can lie far higher. Over 8 eV ε₁ often grazes zero, so the plasmon can be many eV wide, and another zero could have counted. Its energy hasn't been tested against measurement."], "structure": {"cell": {"a": 3.901, "b": 3.801, "c": 10.025}, "sites": [["Sc", "1a", 0, 0, 0], ["Sc", "1b", 0, 0.5, 0.2894], ["Sc", "1c", 0.5, 0, 0.5175], ["Sc", "1d", 0.5, 0.5, 0.7843], ["Ni", "1a", 0, 0, 0.7296], ["Ge", "1b", 0, 0.5, 0.5712], ["Ge", "1c", 0.5, 0, 0.2388], ["Ge", "1d", 0.5, 0.5, 0.0643]], "relaxed_in": "r²SCAN", "starting_structure": "a guess, made by putting other elements into a known structure and scaling its cell"}, "values": {"unscreened_plasma_energy_of_free_electrons_eV": 2.85, "least_unscreened_plasma_energy_over_polarisations_eV": 1.8, "polarisation_of_plasmon_and_onset": "along b", "lowest_plasmon_eV": 15.55, "interband_onset_eV": null, "reflectance_percent": {"450 nm": 43, "550 nm": 42, "633 nm": 47, "650 nm": 47}, "permittivity_at_633_nm": {"ε1": 1.5, "ε2": 15}, "interband_ε2": {"0.5 eV": 54, "0.75 eV": 48, "1 eV": 28, "1.25 eV": 22, "1.5 eV": 22, "2 eV": 14, "3 eV": 13, "5 eV": 10}, "colour_CIELAB": {"L*": 72, "a*": 3, "b*": 0, "C*": 3}, "sunlight_absorbed_by_an_opaque_piece_percent": 48, "daylight_through_a_10_nm_film_percent": 33, "width_of_hyperbolic_range_eV": 0.0, "absorption_of_a_small_sphere_in_water_um2_per_um3": {"400 to 700 nm": 16, "700 to 1350 nm": 6.5}, "mean_interband_ε2_from_800_to_2500_nm": 34}, "ground_state": {"method": "r²SCAN", "program": "dft", "energy_above_hull_meV_per_atom": 118, "magnetic_order": "none"}, "notes_on_the_results": {"notes": ["The free electrons' plasma energy is 2.85 eV (2.9 along a, 3.6 along b and 1.8 along c). The plasmon is given for light polarised along b, where the crystal conducts best. That polarisation's ε₁ first rises through zero at 1.88 eV, but with an ε₂ of 14 that is too damped to count as a plasmon. The lowest zero that is sharp, or has little loss, is the plasmon at 15.55 eV.", "For light polarised along b, the ε₂ of the transitions between bands is already over 1 at 0.3 eV, the lowest energy that is looked at, so no onset is given. A clear window, in which it stays under 1 just above the plasmon, is looked for only where the plasmon lies under 5 eV.", "The absorption of a small sphere of it in water has no strong, clear peak between 0.5 and 5 eV, but rises to 50 μm² per μm³ by 5 eV. The sphere's plasmon needs ε₁ near −3.5 and a small ε₂.", "From 0.3 eV, the lowest energy that is looked at, to 1.87 eV, ε₁ is negative for one polarisation and positive for another, and that is the widest of several such stretches. But to count as hyperbolic it has to be larger in size than ε₂ in both, and no such range is 0.05 eV wide. Within that stretch it comes nearest at 0.36 eV, where ε is −38 + 75i along a, −63 + 93i along b and 41 + 61i along c."]}, "run_times": {"this_property": ["r²SCAN single point with independent-particle optics (8 atoms, 384 k-points, 192-point k-mesh for the optics, 123 bands, k·p interpolation between the k-points): 72 s on 4 vCPUs (AMD EPYC)."]}}